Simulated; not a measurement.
{"material": "amorphous Ge₃₅Sb₃₂Te₃₃", "nominal_atomic_percent": {"Ge": 35.0, "Sb": 32.0, "Te": 33.0}, "how_its_cells_were_made": "A learned potential (a NEP) cooled 6 melts of about 100 atoms (starting temperature 1200 K) at 0.7 K/ps, under 0.3 GPa, and another, PET-MAD, annealed them. VASP, in r²SCAN+rVV10 without spin, then relaxed each glass's atoms and volume at 0 K. The melts were cooled under a load, which was chosen to bring six trial glasses near their measured densities. So fast a quench leaves more disorder than a real glass has, and the composition may really crystallise or unmix.", "cell": "Number 1 of 6. One cell's values scatter about the glass's.", "atoms_in_the_cell": {"Ge": 35, "Sb": 32, "Te": 33}, "structure": {"method": "A learned potential's quench, last relaxed in r²SCAN+rVV10 by our DFT code.", "cubic_cell_side_angstrom": 14.555, "positions_angstrom": {"Ge": [[4.28, 1.03, 10.92], [6.2, 4.24, 13.29], [1.31, 6.81, 6.97], [12.65, 12.14, 4.4], [4.39, 8.25, 14.07], [3.52, 11.73, 0.79], [4.59, 6.52, 5.96], [5.09, 0.47, 3.4], [6.19, 12.87, 3.66], [4.97, 11.73, 5.41], [5.8, 3.44, 5.07], [4.77, 8.42, 7.45], [7.68, 8.91, 4.43], [3.51, 0.68, 1.47], [5.41, 12.24, 9.37], [6.8, 5.54, 5.83], [6.32, 9.92, 6.29], [10.95, 6.1, 4.82], [9.81, 10.16, 3.75], [1.86, 13.44, 4.21], [4.84, 11.14, 11.51], [12.95, 8.88, 14.39], [13.84, 4.28, 11.42], [3.52, 9.09, 11.93], [8.47, 6.56, 4.33], [11.01, 1.59, 13.15], [4.0, 12.77, 7.44], [8.65, 13.29, 3.73], [7.38, 5.56, 8.25], [13.04, 10.48, 11.13], [7.03, 3.22, 8.96], [12.12, 9.1, 8.24], [3.69, 12.76, 13.08], [5.93, 2.0, 7.08], [3.19, 0.91, 4.91]], "Sb": [[9.02, 1.31, 4.39], [5.99, 7.45, 9.61], [6.14, 11.56, 1.37], [2.36, 9.32, 0.98], [12.17, 8.68, 3.65], [10.84, 13.73, 11.75], [12.73, 3.46, 7.93], [6.86, 2.36, 2.88], [10.26, 4.14, 6.61], [1.55, 13.42, 1.52], [3.13, 4.86, 7.43], [9.07, 1.71, 9.93], [3.5, 6.47, 3.52], [8.48, 9.25, 10.09], [0.17, 6.78, 12.11], [3.26, 6.73, 10.69], [4.95, 0.48, 13.73], [3.56, 0.84, 7.63], [3.07, 3.68, 4.69], [12.66, 1.2, 4.7], [1.91, 2.02, 12.49], [13.04, 0.47, 10.38], [1.69, 11.36, 7.22], [13.27, 0.69, 1.92], [9.95, 6.12, 8.65], [1.06, 7.56, 4.4], [1.18, 13.7, 12.64], [14.11, 3.52, 2.02], [2.62, 10.75, 4.56], [10.07, 5.47, 0.51], [2.36, 8.87, 8.46], [7.07, 8.32, 14.44]], "Te": [[3.74, 5.77, 13.45], [9.8, 11.94, 1.78], [2.54, 3.09, 1.45], [12.29, 11.91, 13.36], [11.32, 3.72, 10.51], [11.14, 4.27, 2.84], [11.75, 0.53, 7.92], [9.78, 8.46, 7.04], [0.6, 13.18, 9.92], [6.63, 14.33, 10.4], [7.82, 6.32, 12.5], [5.15, 3.58, 10.76], [14.28, 3.46, 5.07], [12.11, 7.91, 11.81], [13.39, 10.01, 6.01], [10.9, 11.19, 9.66], [7.31, 10.67, 12.39], [13.71, 6.37, 8.42], [9.99, 12.05, 5.68], [1.06, 2.95, 9.95], [13.75, 2.64, 13.52], [13.76, 10.63, 2.16], [7.59, 11.25, 8.24], [7.75, 0.19, 6.68], [14.41, 6.6, 0.37], [8.43, 2.26, 12.64], [14.39, 13.84, 5.91], [10.57, 0.99, 1.16], [10.53, 8.25, 0.94], [7.32, 13.96, 0.18], [1.22, 9.99, 12.92], [7.57, 5.86, 1.85], [5.44, 8.92, 3.01]]}}, "density": {"method": "The volume that VASP's r²SCAN+rVV10 gave after the learned potential's quench.", "known_error": "It was about 4% under the measured density in 32 chalcogenide glasses and films.", "g_per_cm3": 5.74}, "thermal_conductivity": {"method": "Calculated by the harmonic theory of Allen and Feldman, in r²SCAN+rVV10 without spin, by our plane-wave PAW DFT code. That relaxed the cell's atoms again at its volume, to 0.003 eV/Å, and found its force constants by perturbation theory, at 300 eV and Γ. They were interpolated to 4×4×4 wavevectors. The long-ranged forces of the Born charges are left out in this cell, where the filled and empty levels at that k-point, which may be a defect's, lie within 0.5 eV, and the levels there are smeared by 0.05 eV. A mode's diffusivity sums its couplings to the others by the heat flux, and we gave that sum's delta function a Gaussian's standard deviation of 0.32 meV, which is four spacings of the lower half of the modes. The modes have Bose–Einstein statistics, and the structure is frozen at every temperature. Anharmonicity, the long free paths of sound waves, any electrons' heat and a film's interfaces are left out.", "known_error": "It usually reads low, and it failed its check on changes. For about 35 chalcogenide glasses and films at room temperature, it gave a median of about 0.75 of the measured value, and 0.6 to 1.15 for eight in ten. Most bulk selenides read about 0.7, as did Ge₂Sb₂Te₅, the best-measured film, while one laboratory's films and two Te-rich glasses mostly read high. It followed the changes among bulk Ge–Ga–Se glasses, but among like tellurides it did worse than assuming none. Other temperatures are unchecked, and many such glasses soften or crystallise below 600 K.", "at_300_k_w_per_m_k": 0.163, "along_x_y_and_z_at_300_k_w_per_m_k": [0.149, 0.174, 0.164], "by_temperature_w_per_m_k": {"100 K": 0.151, "150 K": 0.158, "200 K": 0.161, "250 K": 0.162, "300 K": 0.163, "400 K": 0.163, "500 K": 0.164, "600 K": 0.164}}, "run_times": ["r²SCAN+rVV10 relaxation, perturbation theory and Allen–Feldman sums in our DFT code (100 atoms): 937 s on 16 vCPUs (AMD EPYC)."]}